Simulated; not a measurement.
{"subject": "Diffusion of one O adatom on Ir(110)", "series": ["Adatoms on Ir(110), in which the adatom changes", "O adatoms on metals' fcc (110) faces, in which the substrate's metal changes"], "substrate": "The cell has Ir₈₄ and one adatom, in 10.83 × 11.49 Å at 90°, and is 23.6 Å high. It was cut from the fcc crystal (a = 3.830 Å in PBEsol), with close-packed rows along x, and its lowest 36 atoms are held. The clean slab was relaxed in each semilocal method, also from one random shake, which found nothing lower by over 0.02 eV. No other reconstruction was tried, whatever the real face does.", "method": {"PBEsol": "Plane-wave PAW in the DFT code, with a cutoff of 510 eV (the middle of a smooth one), 3 × 3 k-points centred on Γ, Gaussian smearing of 0.15 eV extrapolated to zero, and a dipole correction. Sites and saddles were run without spin, unless a test of each found a lower magnetic state. Each site and saddle is converged to 0.03 eV/Å on DFT's own forces, and each saddle's DFT curvature along its path is negative or nearly zero, unless a doubt says otherwise. Forces had an SCF tolerance of 1e-6 eV an atom, which is looser than the default. Each energy had the default, and the program's search for lower electronic states. In a magnetic slab that search keeps the order of the slab's moments.", "r²SCAN+rVV10": "Converged in the same way at its own lattice constant (+0.1%), with a cutoff of 570 eV. Its points began at PBEsol's, and it had no search of its own for other sites or paths.", "RPBE": "Converged in the same way at its own lattice constant (+1.5%), with a cutoff of 510 eV. Its points began at PBEsol's, and it had no search of its own for other sites or paths.", "search": "The learned potential PET-MAD-S v1.6.0 and then PET-OMAD-S v1.0.0, corrected to this case's 19 PBEsol points, proposed the structures. From 9 unlike places it found 4 sites and traced 8 paths between sites. Exchange with the surface's atoms isn't covered. Every energy here is DFT's, but which sites a saddle joins, and the stability of each point in other directions, rest on that corrected potential.", "left_out": "The energies have no zero-point or thermal part, and no spin–orbit coupling. The cell is neutral, and the surface has no defects but those named."}, "known_errors": ["Against 87 measured barriers on flat faces, mostly of metals, r²SCAN+rVV10's median error is 26% (0.08 eV), more often too high than too low, which misses our mark of 20%. Between cases that share an adatom or a substrate and differ by over 0.1 eV, it has the right order in 169 of 186 pairs, with a mean error of 47% of the mean difference. The measurements have errors too, and those of different laboratories sometimes differ severalfold. On the 67 that all three have, the median errors are 25% in r²SCAN+rVV10, 26% in PBEsol and 19% in RPBE.", "Against 26 measured adsorption energies of metal atoms, nearly all on metals, r²SCAN+rVV10's median error is 26% (0.53 eV; always guessing the measured median gives 15%), and it binds too strongly in 21. That misses our mark of 10%.", "A harder search from other starts, begun on another potential, was made for 24 random cases of this sort. It changed none of 31 barriers by over 0.03 eV, and 2 more had a value in only one of the searches. Rearranged structures are only met by chance, and it met one over 0.1 eV below the usual search's lowest in 1 of those cases. In one its lowest site was 1.6 eV (20%) higher.", "In 15 random cases on flat metals, two more layers with a finer k-mesh and more vacuum changed barriers by a mean of 0.01 eV (2% of their mean size) and at most 0.03 eV, and adsorption energies by a mean of 0.04 eV (1% or less of their mean size) and at most 0.14 eV. In 1 case the larger cell gave no barrier. In one more the two cells' lowest sites were unlike structures, 2.8 eV apart.", "In 11 random cases on flat metals, a wider cell changed barriers by a mean of 0.01 eV (3% of their mean size) and at most 0.07 eV, and adsorption energies by a mean of 0.04 eV (1% of their mean size) and at most 0.11 eV. In one more the two cells' lowest sites were unlike structures, 1.1 eV apart."], "meanings": "An adsorption energy is from the clean slab and the free atom, and is negative where the atom binds. A barrier for hopping is the highest saddle on the lowest route that was found from the adatom's lowest site to a copy of it, less that site's energy. A structure counts as rearranged, and not as a site, if an atom of the slab has left its place, or if the adatom lies over 2 Å below where it would touch the slab from above (by covalent radii).", "doubts": ["Some of these results are doubtful; see the notes after them."], "energies_eV": {"barrier for hopping, in the easiest direction": {"PBEsol": 0.879, "r²SCAN+rVV10": 0.843, "RPBE": 0.678}, "barrier for hopping, in any other direction": {"PBEsol": 1.192, "r²SCAN+rVV10": 1.177, "RPBE": 1.098}, "adsorption energy": {"PBEsol": -5.994, "r²SCAN+rVV10": -5.386, "RPBE": -5.065}}, "agreement_between_methods": ["The barrier for hopping spans 0.201 eV among these 3 methods, or 25% of their mean size.", "The adsorption energy spans 0.929 eV among these 3 methods, or 17% of their mean size.", "They agree on the sign of each energy that more than one of them gives."], "rates_per_second": {"about": "At 25, 100, 250 and 400 °C, for crossing one copy of that saddle from the site that its barrier counts from, by transition-state theory with no tunnelling or recrossing. Every method takes PBEsol's prefactors, which treat the adatom alone, on a held slab, as a quantum harmonic oscillator. The prefactors haven't been checked against measurements, and an error of 0.1 eV in a barrier changes a rate 49-fold at 25 °C and 5.6-fold at 400 °C.", "hopping, in the easiest direction": {"prefactor": "1.6e13, 1.6e13, 1.6e13, 1.7e13 (from vibrations of 5.8, 13.5 and 17.6 THz at the site, and 3.4 and 24.4 THz across the saddle)", "PBEsol": "2.2e-2, 2.2e1, 5.6e4, 4.4e6", "r²SCAN+rVV10": "9.0e-2, 6.7e1, 1.2e5, 8.1e6", "RPBE": "5.6e1, 1.1e4, 4.8e6, 1.4e8", "fastest_over_slowest": "2.5e3, 5.2e2, 86, 32"}, "hopping, in any other direction": {"prefactor": "1.5e13, 1.5e13, 1.4e13, 1.4e13 (from vibrations of 5.8, 13.5 and 17.6 THz at the site, and 4.9 and 20.3 THz across the saddle)", "PBEsol": "1.1e-7, 1.2e-3, 4.7e1, 1.7e4", "r²SCAN+rVV10": "2.0e-7, 1.9e-3, 6.6e1, 2.2e4", "RPBE": "4.3e-6, 2.2e-2, 3.8e2, 8.5e4", "fastest_over_slowest": "39, 19, 8, 5.1"}}, "routes_in_PBEsol": {"barrier for hopping, in the easiest direction": "The route runs along the close-packed rows. On the corrected potential the route has 2 moves, of 1.5 and 1.5 Å, and advances by (2.7, 0.0) Å.", "barrier for hopping, in any other direction": "The route runs across the close-packed rows. On the corrected potential the route has 2 moves, of 2.4 and 2.4 Å, and advances by (0.0, -3.8) Å."}, "sites_and_saddles_in_PBEsol": {"lowest site": {"place": "a short bridge, on a row", "nearest_neighbours_A": "2 Ir at 1.90", "height_over_the_clean_slab's_outermost_atom_A": 1.36, "most_displaced_atom_of_the_slab": "Ir, by 0.09 Å", "adatom's_Bader_charge_e": -0.74, "adatom's_Hirshfeld_moment_muB": 0.0, "change_in_the_work_function_eV": 0.13, "atoms_around_the_adatom_A": "O 0.00 0.00 0.00; Ir -1.40 0.00 -1.28; Ir 1.40 0.00 -1.28; Ir 0.00 1.95 -2.59; Ir 0.00 -1.95 -2.59; Ir 1.35 0.00 -3.94; Ir -1.35 0.00 -3.94; Ir 2.71 1.91 -2.52; Ir -2.71 1.91 -2.52; Ir 2.71 -1.91 -2.52; Ir -2.71 -1.91 -2.52"}, "saddle of the hop in the easiest direction": {"energy_over_the_lowest_site_eV": 0.879, "place": "0.5 Å from the site atop an atom", "nearest_neighbours_A": "1 Ir at 1.74", "height_over_the_clean_slab's_outermost_atom_A": 1.82, "most_displaced_atom_of_the_slab": "Ir, by 0.16 Å", "adatom's_Bader_charge_e": -0.63, "adatom's_Hirshfeld_moment_muB": 0.0, "change_in_the_work_function_eV": 0.22, "adatom's_rough_share_of_the_motion_along_the_path": 0.93, "atoms_around_the_adatom_A": "O 0.00 0.00 0.00; Ir 0.51 0.00 -1.66; Ir -2.33 0.00 -1.80; Ir -0.88 -1.90 -3.00; Ir -0.88 1.90 -3.00; Ir 3.24 0.00 -1.82; Ir 1.81 -1.89 -2.98; Ir 1.81 1.89 -2.98"}, "saddle of the hop in another direction": {"energy_over_the_lowest_site_eV": 1.192, "place": "0.5 Å from a long bridge, in the trough", "nearest_neighbours_A": "1 Ir at 1.80", "height_over_the_clean_slab's_outermost_atom_A": 1.36, "most_displaced_atom_of_the_slab": "Ir, by 0.16 Å", "adatom's_Bader_charge_e": -0.68, "adatom's_Hirshfeld_moment_muB": 0.0, "change_in_the_work_function_eV": 0.17, "adatom's_rough_share_of_the_motion_along_the_path": 0.87, "atoms_around_the_adatom_A": "O 0.00 0.00 0.00; Ir 0.00 -1.30 -1.25; Ir 0.00 2.33 -1.33; Ir 1.39 0.51 -2.62; Ir -1.39 0.51 -2.62; Ir 2.77 -1.39 -1.37; Ir -2.77 -1.39 -1.37; Ir 2.72 2.41 -1.36; Ir -2.72 2.41 -1.36; Ir 0.00 -1.41 -3.93"}, "other site 1": {"energy_over_the_lowest_site_eV": 0.846, "place": "the site atop an atom", "nearest_neighbours_A": "1 Ir at 1.73", "height_over_the_clean_slab's_outermost_atom_A": 1.91, "most_displaced_atom_of_the_slab": "Ir, by 0.19 Å", "adatom's_Bader_charge_e": -0.61, "adatom's_Hirshfeld_moment_muB": 0.0, "change_in_the_work_function_eV": 0.23, "atoms_around_the_adatom_A": "O 0.00 0.00 0.00; Ir 0.01 0.00 -1.73; Ir -2.79 0.00 -1.92; Ir 2.80 0.00 -1.92; Ir -1.33 1.88 -3.07; Ir -1.33 -1.88 -3.07; Ir 1.35 1.88 -3.07; Ir 1.35 -1.88 -3.07"}}, "clean_surface": {"work_function_eV": {"PBEsol": 5.07, "r²SCAN+rVV10": 5.05, "RPBE": 4.83}, "top_layer's_d_band_centre_from_the_Fermi_level_eV": {"PBEsol": {"Ir": -2.09}}, "largest_Hirshfeld_moment_of_an_atom_muB": {"PBEsol": 0.0, "r²SCAN+rVV10": 0.41, "RPBE": 0.0}}, "free_atom": {"moment_muB": {"PBEsol": 2.0, "r²SCAN+rVV10": 2.0, "RPBE": 2.0}}, "notes_on_the_results": {"doubts": ["For the lowest site, saddle of the hop in the easiest direction, saddle of the hop in another direction and clean slab, the program warned in r²SCAN+rVV10 that it couldn't confirm the electronic state as the lowest.", "The clean slab is magnetic in r²SCAN+rVV10 (up to 0.41 μB on an atom), but not in PBEsol and RPBE. That magnetism may be an error of the functional, which its values then carry."]}, "run_times": ["r²SCAN+rVV10 relaxation of a bulk metal in the DFT code (1 atoms): 12 s on 8 vCPUs (AMD EPYC).", "r²SCAN+rVV10 relaxation of a clean slab (84 atoms): 2,723 s on 16 vCPUs (AMD EPYC).", "PBEsol relaxation of a bulk metal in the DFT code (1 atoms): 8 s on 8 vCPUs (AMD EPYC).", "PBEsol relaxation of a clean slab, 2 runs (84 atoms): 101 to 340 s each on 16 vCPUs (AMD EPYC).", "search for sites and paths on the learned potential PET-MAD-S v1.6.0 (85 atoms): 140 s on 8 vCPUs (Intel Xeon).", "PBEsol single points that steer the search in the DFT code, 2 runs (85 atoms): 17 to 25 s each on one H100.", "search for sites and paths on the learned potential PET-OMAD-S v1.0.0, corrected to the DFT points so far, 2 runs (85 atoms): 189 to 453 s each on 8 vCPUs (AMD EPYC, Intel Xeon).", "PBEsol points that settle a minimum, and its search for lower states, in the DFT code, 2 runs (85 atoms): 43 to 46 s each on one H100.", "PBEsol points that settle a saddle, and its search for lower states, in the DFT code, 2 runs (85 atoms): 44 to 47 s each on one H100.", "PBEsol single point of a clean slab, with the search for lower states, in the DFT code (84 atoms): 38 s on one H100.", "PBEsol states of a free atom in the DFT code (1 atoms): 16 s on 8 vCPUs (AMD EPYC).", "PBEsol single points for the adatom's vibrations in the DFT code, 3 runs (85 atoms): 24 to 29 s each on one H100.", "r²SCAN+rVV10 single point of a clean slab, with the search for lower states, in the DFT code (84 atoms): 2,561 s on 16 vCPUs (AMD EPYC).", "r²SCAN+rVV10 states of a free atom in the DFT code (1 atoms): 51 s on 8 vCPUs (AMD EPYC).", "r²SCAN+rVV10 points that settle a minimum, and its search for lower states, in the DFT code (85 atoms): 100 s on one H100.", "r²SCAN+rVV10 points that settle a saddle, and its search for lower states, in the DFT code, 2 runs (85 atoms): 115 to 117 s each on one H100.", "RPBE relaxation of a bulk metal in the DFT code (1 atoms): 9 s on 8 vCPUs (AMD EPYC).", "RPBE relaxation of a clean slab, 2 runs (84 atoms): 121 to 388 s each on 16 vCPUs (AMD EPYC).", "RPBE single point of a clean slab, with the search for lower states, in the DFT code (84 atoms): 30 s on one H100.", "RPBE states of a free atom in the DFT code (1 atoms): 16 s on 8 vCPUs (AMD EPYC).", "RPBE points that settle a minimum, and its search for lower states, in the DFT code (85 atoms): 38 s on one H100.", "RPBE points that settle a saddle, and its search for lower states, in the DFT code, 2 runs (85 atoms): 44 to 56 s each on one H100."]}